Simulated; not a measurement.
{"formula": "Ba3YIn2O6", "space_group": "P-3m1", "property": "plasma frequency and Fermi velocity", "method": {"name": "r²SCAN", "program": "The DFT code and BoltzTraP2 26.3.1", "known_error": "In our tests on 28 metals, its plasma frequencies missed the measured ones by 13% in the median and were mostly too high, most of all in the magnets Fe and FeSn, at 1.7 and 2.6 times the measured."}, "notes": ["BoltzTraP2 interpolated the bands from 303 irreducible k-points. The sums over the Fermi surface are at 300 K, without spin–orbit coupling. The plasma frequency is Drude's, unscreened. All electrons are taken to have one mean free path λ, which isn't calculated. Correlations that make electrons heavier are left out."], "structure": {"cell": {"a": 6.134, "c": 7.119}, "sites": [["Ba", "1a", 0, 0, 0], ["Ba", "2d", "1/3", "2/3", 0.3765], ["Y", "1b", 0, 0, 0.5], ["In", "2d", "1/3", "2/3", 0.8499], ["O", "6i", 0.1683, 0.8317, 0.6873]], "relaxed_in": "r²SCAN", "starting_structure": "a calculated one from the Alexandria database"}, "values": {"plasma_frequency_eV": 1.51, "rms_fermi_velocity_1e5_m_per_s": 2.68, "resistivity_times_mean_free_path_1e-16_ohm_m2": 59.6, "lowest_plasma_frequency_eV": 0.59, "highest_plasma_frequency_eV": 1.8, "resistivity_times_mean_free_path_along_best_axis_1e-16_ohm_m2": 42.4, "resistivity_times_mean_free_path_along_worst_axis_1e-16_ohm_m2": 316}, "ground_state": {"method": "r²SCAN", "program": "dft", "energy_above_hull_meV_per_atom": 57, "magnetic_order": "none"}, "notes_on_the_results": {"notes": ["The plasma frequency is 1.80 eV in the ab plane and 0.59 along c, with a root mean square of 1.51. On their own k-mesh, these sums have 0.24 states per eV and atom at the Fermi level.", "The resistivity times λ is 42.4 × 10⁻¹⁶ Ω m² in the ab plane and 316 along c, with a harmonic mean of 59.6.", "The remaining notes are on the crystal's structure and ground state.", "The ground state's Fermi level lies about 1.0 eV below a gap of about 1.2 eV, with 1 hole between them for every 12 atoms."]}, "run_times": {"this_property": ["r²SCAN single point with band energies, 5 runs (12 atoms, 243 k-points): from 8 s (bands at 55 k-points) to 16 s (bands at 303 k-points) on 16 vCPUs (AMD EPYC), summing to 55 s.", "BoltzTraP2, band interpolation and Boltzmann transport, 3 runs (12 atoms, 2 bands): from 2 s (55 irreducible k-points) to 2 s (303 irreducible k-points) on 4 vCPUs (Intel Xeon), summing to 6 s.", "Together these used 15 vCPU-minutes."]}}